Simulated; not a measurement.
{"formula": "IrIn6Bi2", "space_group": "Amm2", "property": "relaxed structure and formation energy", "method": {"name": "r²SCAN+rVV10", "program": "our DFT code"}, "notes": ["A learned potential took the relaxation's first steps, and DFT finished it. No distortion of lower symmetry was looked for, except any that an order of spins or orbitals brings, so the crystal may be unstable against one.", "The values with spin–orbit coupling rest on a further run, with no atom moved. All the others leave it out. In our tests on six compounds, our DFT code and VASP differed by 0.01 eV per atom on average in the coupling's effect on the formation energy.", "The hull is built from a list of measured and predicted phases of these elements, in the same method. Most of those were relaxed by a learned potential and then loosely by DFT, which in a few left the potential's cell as it was.", "In our tests the cohesive energies of 22 transition metals missed by 0.4 eV per atom on average, and a compound carries its elements' errors in proportion.", "Without spin–orbit coupling, which lowers free atoms of Tl, Pb, Bi and Po, the cohesive energy is too high.", "The states at the Fermi level are averaged over about 0.1 eV.", "A label such as In1 counts that element's sites, in the structure's order.", "The formation energy is relative to fcc Ir, fcc In and rhombohedral Bi.", "Our list of phases has no other structure of this formula, so none was compared."], "values": {"formation_energy_eV_per_atom": -0.09, "energy_above_hull_meV_per_atom": 54, "cohesive_energy_eV_per_atom": 3.26, "band_gap_eV": 0.0, "states_at_fermi_level_per_eV_per_atom": 0.44, "unenhanced_sommerfeld_coefficient_mJ_per_K2_per_mol_of_atoms": 1.04, "density_g_per_cm3": 9.46, "volume_Å3_per_atom": 25.35, "magnetic_order": "none", "formation_energy_with_spin_orbit_eV_per_atom": -0.076, "band_gap_with_spin_orbit_eV": 0.0, "states_at_fermi_level_with_spin_orbit_per_eV_per_atom": 0.47, "dimensions_of_bonding": 3, "is_polar": true, "nearest_neighbours_Å": {"Ir–In": 2.76, "In–Bi": 3.02}, "neighbours": {"Ir": "9 In at 2.76 to 2.90 Å [tricapped trigonal prism]", "In1": "1 Ir at 2.80 Å, 6 In (2 at 3.13 and 4 at 3.25 Å) and 4 Bi at 3.75 Å", "In2": "2 Ir at 2.90 Å, 8 In (2 at 3.13, 2 at 3.30 and 4 at 3.31 Å) and 2 Bi at 3.43 Å", "In3": "1 Ir at 2.81 Å, 4 Bi (2 at 3.15 and 2 at 3.26 Å) and 4 In (2 at 3.16 and 2 at 3.31 Å)", "In4": "2 Ir at 2.76 Å, 2 Bi at 3.02 and 3.18 Å and 6 In at 3.16 to 3.30 Å", "Bi": "9 In at 3.02 to 3.75 Å"}, "shortest_distances_of_other_pairs_Å": {"Bi–Bi": 3.92}, "lowest_mixture_of_other_formulas": [{"formula": "InBi", "space_group": "F-43m", "share_of_atoms": 0.444, "formation_energy_eV_per_atom": -0.04, "structure_is_from": "the Materials Project"}, {"formula": "Ir2In9", "space_group": "P2_1/c", "share_of_atoms": 0.407, "formation_energy_eV_per_atom": -0.212, "structure_is_by_analogy": true}, {"formula": "IrIn3", "space_group": "Pnma", "share_of_atoms": 0.148, "formation_energy_eV_per_atom": -0.267, "structure_is_from": "the Materials Project"}], "energy_above_that_mixture_meV_per_atom": 54}, "structure": {"cell": {"a": 4.166, "b": 15.318, "c": 7.149}, "sites": [["Ir", "2a", 0, 0, 0], ["In", "2a", 0, 0, 0.3915], ["In", "2b", 0.5, 0, 0.7177], ["In", "4d", 0, 0.1618, 0.8146], ["In", "4e", 0.5, 0.1039, 0.1228], ["Bi", "4e", 0.5, 0.1977, 0.4937]], "relaxed_in": "r²SCAN+rVV10", "before_relaxation": {"source": "a calculated one from the Alexandria database", "space_group": "Amm2", "cell": {"a": 4.249, "b": 15.423, "c": 7.309}, "sites": [["Ir", "2a", 0, 0, 0], ["In", "2a", 0, 0, 0.3903], ["In", "2b", 0.5, 0, 0.7207], ["In", "4d", 0, 0.1625, 0.8164], ["In", "4e", 0.5, 0.104, 0.1211], ["Bi", "4e", 0.5, 0.1954, 0.4935]]}}, "notes_on_the_results": {"notes": ["The InBi in the mixture lies 13 meV per atom below a measured form, which is in space group P4/nmm (COD 9008957).", "No lower state came from starting with parallel or opposed spins."], "on_the_method": {"known_error": "On compounds with a large volume per atom in our tests, it missed measured formation enthalpies by 0.06 eV per atom and volumes by 1.7% on average. Its competing phases and elements may have used any of our builds. Put on one zero, their energies agreed within 0.13 meV per atom in nine of ten, but about one magnetic run in fifty ended in another state."}}, "run_times": {"relaxation_and_ground_state": ["The learned potential PET-MAD, first guess at the structure, which DFT may not use (9 atoms): 10 s on 4 vCPUs (AMD EPYC).", "Our DFT code, r²SCAN+rVV10 single point, 5 runs (9 atoms): from 16 s (168 k-points, light settings) to 22 s (240 k-points, light settings) on 4 vCPUs (AMD EPYC), summing to 97 s.", "Our DFT code, r²SCAN+rVV10 single point, 7 runs: from 10 s (9 atoms, 168 k-points, spin-polarised, light settings) to 25 s (18 atoms, 120 k-points, spin-polarised, light settings) on 16 vCPUs (AMD EPYC), summing to 1.8 min.", "Our DFT code, r²SCAN+rVV10 relaxation, 2 runs (9 atoms): 14 s (168 k-points, 6 steps) and 25 s (384 k-points, 4 steps) on 16 vCPUs (AMD EPYC).", "Our DFT code, r²SCAN+rVV10 single point with band energies (9 atoms, 224 k-points, bands at 197 k-points): 21 s on 16 vCPUs (AMD EPYC).", "Our DFT code, r²SCAN+rVV10 single point with density of states (9 atoms, 105 k-points, 840-point k-mesh for the density of states): 14 s on 16 vCPUs (AMD EPYC).", "Our DFT code, r²SCAN+rVV10+SOC single point with density of states (9 atoms, 105 k-points, 840-point k-mesh for the density of states): 42 s on 16 vCPUs (AMD EPYC).", "Together these used 67 vCPU-minutes."]}}